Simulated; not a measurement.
{"formula": "Sc2PdSi3", "space_group": "Cm", "property": "plasma frequency and Fermi velocity", "method": {"name": "r²SCAN", "program": "The DFT code and BoltzTraP2 26.3.1", "known_error": "In our tests on 28 metals, its plasma frequencies missed the measured ones by 13% in the median and were mostly too high, most of all in the magnets Fe and FeSn, at 1.7 and 2.6 times the measured."}, "notes": ["BoltzTraP2 interpolated the bands from 1574 irreducible k-points. The sums over the Fermi surface are at 300 K, without spin–orbit coupling. The plasma frequency is Drude's, unscreened. All electrons are taken to have one mean free path λ, which isn't calculated. Correlations that make electrons heavier are left out."], "values": {"plasma_frequency_eV": 3.06, "rms_fermi_velocity_1e5_m_per_s": 3.85, "resistivity_times_mean_free_path_1e-16_ohm_m2": 21.3, "lowest_plasma_frequency_eV": 2.42, "highest_plasma_frequency_eV": 3.45, "resistivity_times_mean_free_path_along_best_axis_1e-16_ohm_m2": 16.6, "resistivity_times_mean_free_path_along_worst_axis_1e-16_ohm_m2": 33.8}, "structure": {"cell": {"a": 9.859, "b": 4.02, "c": 6.532, "beta": 131.11}, "sites": [["Sc", "2a", 0, 0, 0], ["Sc", "2a", 0.1177, 0, 0.6249], ["Pd", "2a", 0.3908, 0, 0.2167], ["Si", "2a", 0.3974, 0, 0.6077], ["Si", "2a", 0.7036, 0, 0.4255], ["Si", "2a", 0.7159, 0, 0.0254]], "relaxed_in": "r²SCAN", "starting_structure": "a calculated one from the Alexandria database"}, "ground_state": {"method": "r²SCAN", "program": "dft", "energy_above_hull_meV_per_atom": 83, "magnetic_order": "none"}, "notes_on_the_results": {"notes": ["The plasma frequency is 3.45 eV along c, 3.20 along b and 2.42 normal to the bc plane, with a root mean square of 3.06. On their own k-mesh, these sums have 0.39 states per eV and atom at the Fermi level.", "The resistivity times λ is 16.6 × 10⁻¹⁶ Ω m² along c, 19.5 along b and 33.8 normal to the bc plane, with a harmonic mean of 21.3.", "The remaining notes are on the crystal's structure and ground state.", "Another structure of this formula, one built by analogy with a form of Y₂PdSi₃, in space group P6/mmm, lies 37 meV per atom below the crystal."]}, "run_times": {"this_property": ["r²SCAN single point with band energies (6 atoms, 480 k-points, bands at 205 k-points): 31 s on 4 vCPUs (Intel Xeon).", "r²SCAN single point with band energies, 4 runs (6 atoms, 480 k-points): from 8 s (bands at 621 k-points) to 30 s (bands at 1,574 k-points) on 16 vCPUs, summing to 74 s.", "BoltzTraP2, band interpolation and Boltzmann transport, 3 runs (6 atoms, 5 bands): from 3 s (205 irreducible k-points) to 11 s (1,574 irreducible k-points) on 4 vCPUs (AMD EPYC), summing to 18 s.", "Together these used 23 vCPU-minutes."]}}